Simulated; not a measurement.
{"formula": "Th2B2C3", "space_group": "Pnnm", "property": "orbital make-up of the electronic states", "method": {"name": "r²SCAN, with Löwdin's projections of the states", "program": "our DFT code", "known_error": "In our tests on 61 crystals, our DFT code and VASP agreed within 0.05 eV on a centre and 1 point on a share nine times in ten, but another choice of orbitals often changes a share by 10 to 60% of itself, and typically moves a centre by 0.1 eV, or by 0.3 for an early metal's d and 0.7 for a metal's p."}, "notes": ["Our DFT code projects the states on free atoms' orbitals, made orthogonal by Löwdin's method, and our own script averages over energy, so counts and shares are approximate.", "A shell's centre is the mean energy of the middle 80% of its filled states, over all its element's atoms, and its marks are the means around their 10% and 90% points. Its count includes its share of the bonds, so a formally empty shell has one too.", "Energies are from the Fermi level, and states are counted down to −12 eV, or −17 for Th 6d, B 2p and C 2p. A shell may have gaps between its marks, so its centre is a mean and needn't be a level. Weight in a distant band can pull a mark far out, and the centre too.", "Densities of states are of both spins, and are converged to about 5%, except beside narrow peaks and in dips. Those at the Fermi level are averaged over about 0.1 eV, so beside a steep edge they take in its tail.", "The rest of the states lies in shells that aren't named, such as most elements' outer s, or in no orbital, as between the atoms. Most metals' empty p shells aren't projected on, so their neighbours' counts and shares take in part of that weight.", "The d shell of Th is wide enough to take in part of the neighbours' states, so its weight in the filled states and at the Fermi level can be too high.", "The f shell of Th is empty in the free atom, so its count is mixed in from other states, and its weight in the filled states and at the Fermi level depends much on the projection.", "These states are calculated without spin–orbit coupling, which would split Th 5f and Th 6d."], "values": {"filled_shells": {"Th 6d": {"electrons_per_atom": 2.2, "centre_eV": -3.65, "lower_mark_eV": null, "upper_mark_eV": -1.1}, "Th 5f": {"electrons_per_atom": 0.6, "centre_eV": -2.08, "lower_mark_eV": -6.3, "upper_mark_eV": -0.5}, "B 2p": {"electrons_per_atom": 2.2, "centre_eV": null, "lower_mark_eV": null, "upper_mark_eV": -1.9}, "C 2p": {"electrons_per_atom": 3.2, "centre_eV": -3.29, "lower_mark_eV": -7.6, "upper_mark_eV": -1.1}}, "states_at_the_fermi_level_per_eV_per_atom": 0.18, "mean_states_per_eV_per_atom_in_ranges_from_the_fermi_level": {"−1.5 to 0 eV": 0.3, "−0.3 to 0 eV": 0.16, "0 to 0.3 eV": 0.2, "0 to 1.5 eV": 0.25}, "shares_at_the_fermi_level_percent": {"C 2p": 29, "Th 6d": 28, "Th 5f": 19, "B 2p": 18, "the rest": 7}, "states_at_the_fermi_level_per_eV_per_atom_of_its_element": {"Th 6d": 0.18, "Th 5f": 0.12, "B 2p": 0.12, "C 2p": 0.12}}, "structure": {"cell": {"a": 3.997, "b": 13.129, "c": 3.66}, "sites": [["Th", "4g", 0.3571, 0.3562, 0], ["B", "4g", 0.3311, 0.0515, 0], ["C", "2a", 0, 0, 0], ["C", "4g", 0.3915, 0.1666, 0]], "relaxed_in": "r²SCAN", "starting_structure": "a calculated one from the Open Quantum Materials Database"}, "ground_state": {"method": "r²SCAN", "program": "our DFT code", "energy_above_hull_meV_per_atom": 0, "magnetic_order": "none"}, "notes_on_the_results": {"notes": ["Part of B 2p lies far down, among the s bands, which pull its lower mark down to −11.4 eV, and can pull its centre too, which comes out at −5.65 eV, so neither is given as a value.", "Part of Th 6d lies far down, among the s bands, which pull its lower mark down to −10.6 eV, so that isn't given as a value.", "Within 1.5 eV of the Fermi level the density of states, per eV and atom and averaged over about 0.1 eV, is highest (0.70) at the lower end of that range. Within 1.5 eV of the Fermi level it is lowest (0.16) at −0.10 eV."]}, "run_times": {"this_property": ["Our DFT code, r²SCAN single point with density of states (14 atoms, 270 k-points, 1,530-point k-mesh for the density of states): 33 s on 16 vCPUs (AMD EPYC)."]}}